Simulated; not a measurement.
{"material": "amorphous SiO₂/largely crystalline HfO₂ with an oxide layer of 50% Sm and 50% Sr", "family": "dipole layers between amorphous silica and largely crystalline hafnia", "design": {"dopant": "Sm", "codopant": "Sr", "share": 50}, "added_cations_1e14_per_cm2": {"Sm": 3.63, "Sr": 3.63}, "method": "Learned potentials made this structure. NEP89 quenched the two films, and PET-MAD relaxed them, and then, with every mass set to 25 u, melted the middle of the stack at 5000 K, held it at 3200 K for 4.5 ps, cooled it to 1400 K in 9 ps and then to 100 K, and relaxed it. r²SCAN in our DFT code at 500 eV (PAW, Γ point, dipole correction) then relaxed it for up to 12 steps, towards 0.12 eV/Å. Atoms tagged 0 stayed where the potentials put them, and those tagged 2 moved as one body. The undoped stacks' and crystalline oxides' values were calculated beforehand in our DFT code, with the same PAW files. A threshold shift is the vacuum step of a blank, which is the same stack with a layer of HfO₂, less this stack's. The learned potential is poor for open 4f shells, so it melted Y in place of Sm, and only the DFT relaxation tells the two apart. There Sm is trivalent, with its 4f electrons held in the core, so their levels are left out of the gap.", "check_against_measurements": "This method missed its check: for six elements, differences between mean shifts were 0.32 V off, where 0.25 was allowed and predicting no change gives 0.44. That supports a large change's direction, and not its size. The other quantities are unchecked. No measured shift was compared for Sm. Measured with Sr alone, in other stacks: the most negative of five caps of unknown dose (Kirsch et al., Applied Physics Letters, 2008), whose shifts were 0.25 to 0.6 V in size (Sivasubramani et al., VLSI Symposium 2007).", "limits": "There is no silicon channel, gate metal or fixed charge, and the layer was put at the interface by hand. The potentials have no explicit long-range electrostatics. PET-MAD's energies favour large dipoles more than r²SCAN's do, so it probably exaggerates differences between layers. The slab's free faces can set its gap. The melt's height is fixed by an assumed volume for each oxide, which the added thickness mostly repeats.", "note": "This is one small glass. Its step scatters from glass to glass by 0.6 to 1.2 V, depending on the layer, so only the mean of many is a prediction. A state's shares are as our DFT code divides it among the atoms, and another division would give other shares.", "caution": "Some of these results are doubtful; see the notes after them.", "zero_of_the_shifts": "The blank only adds HfO₂ to HfO₂, which should shift nothing, yet its vacuum step lies 0.26 ± 0.05 V from that of the stack with no layer, for an unknown cause. So the zero of these shifts is unsure by about that much, and those from the blank were mostly more negative than the measured ones.", "threshold_shift_of_all_cells_V": {"mean": -0.923, "standard_error": 0.067, "cells": 128, "mean_from_the_stack_with_no_layer": -0.659}, "r2SCAN": {"vacuum_step_hafnia_less_silica_eV": 0.449, "slab_gap_eV": 3.636, "highest_filled_state_shares": {"O": 0.96, "Si": 0.0, "Hf": 0.04, "Sm": 0.0, "Sr": 0.0}, "lowest_empty_state_shares": {"O": 0.73, "Si": 0.21, "Hf": 0.0, "Sm": 0.01, "Sr": 0.05}, "threshold_shift_V": -1.74, "largest_force_left_eV_per_angstrom": 0.084, "dopants": {"Sm": {"effective_coordination_number": 5.24, "oxygen_bond_angstrom": 2.312, "share_of_its_oxygens_on_Si": 0.56, "share_of_its_oxygens_on_Hf": 0.44}, "Sr": {"effective_coordination_number": 4.92, "oxygen_bond_angstrom": 2.494, "share_of_its_oxygens_on_Si": 0.59, "share_of_its_oxygens_on_Hf": 0.5}}, "Si_O_Si_bridges": 41, "oxygens_on_one_Si": 14, "O_O_bonds": 0}, "structure_from_the_learned_potentials": {"cell_angstrom": [10.5, 10.5, 29.0], "elements": "O Si O Si O O O Si Si Si Si O O O O O O O Si O O O O O O O O Si Si O O O Si Si Si Si O O O O O Si O Si Si O O Si O O O Si Si Si O O Si O O O O O O O O O O Si Si O O Si O O O Hf Hf O O O O Hf Hf O O Hf O O O Hf Hf O Hf O O O O O O Hf Hf Hf O Hf Hf O O O O O O O O O Hf Hf Hf O O O O Hf Hf O O O Hf O O Hf O Hf Hf O Hf O O O O Hf O O O O Sm O Sm O Sr O O O Sr O O O Sm Sr O Sr O Sm", "tags": "000111001000100001110011001000101100001100001110000111111100111110111110122111221122221221111121112222111211111111122221222222111121212122122222111111111111111111", "positions_angstrom": [[5.39, 8.342, 5.725], [2.246, 3.444, 5.809], [2.34, 6.485, 7.793], [3.66, 9.07, 10.663], [8.664, 5.107, 10.502], [7.81, 1.249, 15.199], [1.194, 2.421, 5.091], [0.856, 8.887, 6.307], [8.919, 4.023, 9.34], [4.861, 2.137, 6.423], [2.404, 6.354, 6.164], [0.125, 1.775, 7.416], [9.738, 9.259, 10.194], [1.341, 10.381, 5.87], [5.27, 7.155, 8.041], [6.27, 3.005, 6.435], [5.158, 4.375, 8.284], [3.658, 2.972, 10.285], [2.722, 1.627, 10.719], [6.995, 6.484, 15.637], [3.773, 2.955, 5.516], [7.704, 4.504, 8.319], [9.296, 7.18, 11.864], [0.95, 5.81, 15.63], [3.962, 6.274, 5.795], [1.108, 8.76, 7.905], [2.726, 8.133, 9.756], [6.443, 4.4, 7.288], [5.823, 9.786, 6.339], [7.312, 9.922, 5.75], [7.557, 0.24, 10.316], [1.628, 7.661, 5.569], [6.576, 5.651, 14.275], [7.47, 1.848, 10.677], [0.986, 2.712, 8.396], [5.941, 8.342, 8.896], [6.418, 5.698, 6.296], [5.719, 9.681, 7.967], [3.431, 0.171, 10.496], [9.49, 9.812, 15.898], [4.353, 1.982, 7.975], [0.433, 1.247, 5.913], [5.031, 0.62, 5.865], [8.786, 10.09, 6.302], [10.348, 8.002, 10.991], [5.202, 8.633, 10.318], [3.591, 8.656, 12.236], [1.553, 7.498, 8.806], [9.752, 8.802, 6.04], [9.444, 0.815, 5.451], [1.853, 4.984, 5.474], [2.248, 5.493, 14.749], [8.844, 5.631, 12.025], [2.226, 8.238, 13.07], [2.209, 1.928, 12.196], [4.034, 1.126, 15.032], [8.986, 0.187, 14.604], [6.13, 2.437, 9.939], [0.121, 3.906, 9.044], [8.699, 10.322, 7.918], [7.524, 8.307, 9.231], [7.498, 5.819, 12.914], [2.304, 6.651, 13.505], [0.454, 6.935, 9.843], [1.53, 1.808, 9.618], [2.088, 3.343, 7.408], [5.233, 6.499, 14.001], [8.398, 9.708, 9.392], [4.847, 2.984, 9.15], [8.688, 2.499, 9.792], [7.589, 2.235, 12.205], [5.295, 6.881, 6.439], [1.983, 9.264, 14.248], [7.703, 0.538, 23.905], [7.375, 9.288, 22.091], [5.672, 2.231, 19.128], [4.124, 10.122, 16.626], [0.865, 8.964, 18.258], [10.144, 0.542, 23.854], [4.846, 9.294, 21.895], [6.137, 7.524, 20.266], [3.636, 4.228, 17.455], [1.012, 4.037, 22.38], [2.452, 4.036, 23.906], [4.893, 7.542, 23.853], [8.848, 5.788, 23.48], [0.303, 2.33, 18.114], [7.703, 4.037, 23.909], [2.125, 2.287, 22.092], [9.545, 2.435, 19.639], [5.0, 7.185, 16.119], [5.574, 0.896, 17.31], [0.274, 4.291, 17.047], [5.975, 0.47, 20.143], [2.453, 0.536, 23.906], [7.624, 2.429, 18.832], [6.655, 4.053, 14.601], [1.04, 0.545, 20.205], [7.375, 2.289, 22.093], [3.597, 5.787, 23.481], [3.598, 9.286, 23.48], [6.262, 4.039, 22.381], [0.928, 7.46, 20.32], [10.034, 5.886, 19.806], [10.107, 9.23, 19.81], [2.125, 9.288, 22.092], [3.494, 2.524, 18.77], [9.074, 0.346, 19.402], [2.242, 4.068, 13.962], [0.432, 4.018, 20.359], [0.686, 6.035, 18.142], [5.807, 4.127, 20.067], [3.64, 7.69, 19.915], [5.412, 3.381, 17.213], [2.017, 1.17, 18.563], [1.011, 0.538, 22.381], [8.849, 2.288, 23.482], [10.144, 4.043, 23.85], [10.098, 2.295, 21.896], [9.313, 3.956, 15.854], [7.703, 7.537, 23.906], [1.012, 7.538, 22.378], [8.848, 9.287, 23.481], [2.452, 7.536, 23.904], [10.096, 9.297, 21.894], [10.096, 5.796, 21.895], [4.998, 9.208, 19.679], [5.534, 8.75, 17.762], [9.252, 4.44, 18.63], [4.908, 5.973, 19.809], [2.125, 5.786, 22.092], [2.173, 7.36, 18.641], [6.262, 7.538, 22.38], [3.071, 5.402, 18.963], [6.262, 0.537, 22.38], [5.264, 5.972, 17.789], [7.375, 5.787, 22.094], [10.144, 7.543, 23.851], [8.982, 7.621, 19.426], [3.598, 2.287, 23.482], [4.847, 2.293, 21.898], [4.893, 4.042, 23.853], [4.893, 0.539, 23.852], [4.846, 5.796, 21.896], [5.834, 2.132, 15.455], [5.106, 9.002, 15.234], [8.776, 3.042, 13.942], [10.206, 1.288, 14.217], [7.384, 4.746, 17.3], [2.065, 0.381, 16.608], [2.066, 3.368, 16.526], [8.336, 9.765, 13.493], [1.607, 4.387, 11.732], [3.505, 10.235, 18.723], [1.056, 8.424, 11.946], [3.564, 5.572, 15.78], [2.024, 1.813, 14.556], [7.679, 10.224, 17.535], [3.057, 8.071, 16.87], [6.294, 8.683, 13.098], [9.878, 4.618, 12.716], [0.942, 8.954, 16.097]]}, "structure_after_r2SCAN": {"cell_angstrom": [10.5, 10.5, 29.0], "elements": "O Si O Si O O O Si Si Si Si O O O O O O O Si O O O O O O O O Si Si O O O Si Si Si Si O O O O O Si O Si Si O O Si O O O Si Si Si O O Si O O O O O O O O O O Si Si O O Si O O O Hf Hf O O O O Hf Hf O O Hf O O O Hf Hf O Hf O O O O O O Hf Hf Hf O Hf Hf O O O O O O O O O Hf Hf Hf O O O O Hf Hf O O O Hf O O Hf O Hf Hf O Hf O O O O Hf O O O O Sm O Sm O Sr O O O Sr O O O Sm Sr O Sr O Sm", "tags": "000111001000100001110011001000101100001100001110000111111100111110111110122111221122221221111121112222111211111111122221222222111121212122122222111111111111111111", "positions_angstrom": [[5.39, 8.342, 5.725], [2.246, 3.444, 5.809], [2.34, 6.485, 7.793], [3.659, 9.066, 10.65], [8.658, 5.206, 10.439], [7.767, 1.066, 15.117], [1.194, 2.421, 5.091], [0.856, 8.887, 6.307], [8.92, 4.046, 9.361], [4.861, 2.137, 6.423], [2.404, 6.354, 6.164], [0.125, 1.775, 7.416], [9.726, 9.25, 10.182], [1.341, 10.381, 5.87], [5.27, 7.155, 8.041], [6.27, 3.005, 6.435], [5.158, 4.375, 8.284], [3.658, 2.963, 10.272], [2.721, 1.599, 10.689], [6.951, 6.416, 15.551], [3.773, 2.955, 5.516], [7.704, 4.504, 8.319], [9.381, 7.168, 11.917], [0.853, 5.922, 15.412], [3.962, 6.274, 5.795], [1.108, 8.76, 7.905], [2.748, 8.123, 9.728], [6.443, 4.4, 7.288], [5.823, 9.786, 6.339], [7.312, 9.922, 5.75], [7.54, 0.243, 10.257], [1.628, 7.661, 5.569], [6.568, 5.563, 14.198], [7.417, 1.827, 10.665], [0.986, 2.712, 8.396], [5.941, 8.342, 8.896], [6.418, 5.698, 6.296], [5.719, 9.681, 7.967], [3.461, 0.161, 10.44], [9.344, 9.545, 15.705], [4.353, 1.982, 7.975], [0.433, 1.247, 5.913], [5.031, 0.62, 5.865], [8.786, 10.09, 6.302], [10.361, 8.017, 10.996], [5.202, 8.616, 10.312], [3.588, 8.668, 12.222], [1.553, 7.498, 8.806], [9.752, 8.802, 6.04], [9.444, 0.815, 5.451], [1.853, 4.984, 5.474], [2.172, 5.452, 14.622], [8.911, 5.62, 11.988], [2.224, 8.194, 13.029], [2.179, 1.884, 12.138], [3.906, 0.88, 14.839], [8.89, 0.0, 14.459], [6.142, 2.432, 9.854], [0.121, 3.906, 9.044], [8.699, 10.322, 7.918], [7.526, 8.296, 9.203], [7.577, 5.719, 12.89], [2.304, 6.572, 13.317], [0.453, 6.946, 9.836], [1.552, 1.776, 9.566], [2.088, 3.343, 7.408], [5.21, 6.336, 13.842], [8.393, 9.697, 9.385], [4.838, 2.986, 9.142], [8.687, 2.554, 9.91], [7.364, 2.138, 12.204], [5.295, 6.881, 6.439], [1.907, 9.088, 14.291], [7.591, 0.389, 23.76], [7.263, 9.139, 21.946], [5.568, 2.077, 18.968], [3.94, 9.958, 16.486], [0.76, 8.818, 18.098], [10.032, 0.394, 23.709], [4.734, 9.145, 21.75], [6.053, 7.366, 20.115], [3.573, 4.116, 17.339], [0.9, 3.889, 22.235], [2.34, 3.888, 23.762], [4.781, 7.393, 23.708], [8.737, 5.639, 23.335], [0.202, 2.199, 18.001], [7.591, 3.889, 23.764], [2.014, 2.139, 21.947], [9.433, 2.281, 19.529], [4.925, 7.069, 16.05], [5.42, 0.726, 17.158], [0.187, 4.133, 17.058], [5.886, 0.324, 19.986], [2.341, 0.388, 23.761], [7.521, 2.274, 18.655], [6.655, 3.977, 14.544], [0.918, 0.379, 20.072], [7.263, 2.14, 21.948], [3.485, 5.638, 23.336], [3.486, 9.137, 23.335], [6.15, 3.89, 22.236], [0.822, 7.325, 20.182], [9.918, 5.776, 19.679], [10.016, 9.108, 19.659], [2.013, 9.139, 21.947], [3.405, 2.405, 18.625], [8.97, 0.215, 19.264], [2.127, 4.018, 13.885], [0.352, 3.882, 20.191], [0.573, 5.953, 17.972], [5.706, 3.972, 19.911], [3.565, 7.546, 19.834], [5.312, 3.228, 17.043], [1.944, 1.016, 18.458], [0.9, 0.389, 22.236], [8.737, 2.139, 23.337], [10.032, 3.894, 23.706], [9.986, 2.146, 21.751], [9.309, 3.882, 15.777], [7.592, 7.389, 23.761], [0.901, 7.389, 22.233], [8.736, 9.139, 23.336], [2.341, 7.387, 23.759], [9.985, 9.148, 21.75], [9.984, 5.648, 21.75], [4.921, 9.061, 19.546], [5.434, 8.575, 17.625], [9.128, 4.309, 18.54], [4.82, 5.826, 19.69], [2.013, 5.638, 21.947], [2.108, 7.251, 18.568], [6.15, 7.389, 22.235], [2.972, 5.293, 18.828], [6.15, 0.388, 22.235], [5.174, 5.787, 17.663], [7.264, 5.638, 21.949], [10.032, 7.394, 23.706], [8.891, 7.494, 19.264], [3.486, 2.138, 23.337], [4.736, 2.145, 21.753], [4.781, 3.893, 23.708], [4.782, 0.39, 23.707], [4.734, 5.648, 21.752], [5.734, 1.951, 15.226], [4.987, 8.848, 15.104], [8.775, 2.966, 13.826], [10.099, 1.093, 14.068], [7.277, 4.579, 17.172], [2.003, 0.329, 16.551], [1.962, 3.337, 16.421], [8.242, 9.666, 13.276], [1.725, 4.39, 11.668], [3.391, 10.063, 18.633], [1.093, 8.502, 11.882], [3.467, 5.49, 15.656], [1.861, 1.656, 14.559], [7.569, 10.115, 17.385], [2.98, 7.911, 16.783], [6.2, 8.546, 13.054], [9.955, 4.549, 12.552], [0.641, 8.266, 15.937]]}, "notes_on_the_results": {"known_limit": "Where our DFT code holds a lanthanide's 4f shell in the core, it uses pslibrary's PAW files with an added f projector. That projector was set by agreement with VASP, so a repeat in VASP isn't wholly independent. "}, "run_times": ["melt and quench of 2 cells with the learned potential PET-MAD, 64 runs (162 atoms): 2,085 to 5,682 s each on 4 vCPUs (AMD EPYC, Intel Xeon).", "r²SCAN relaxation in our DFT code, 128 runs (162 atoms): 158 to 825 s each on 16 vCPUs (AMD EPYC, Intel Xeon).", "HSE06 single point in our DFT code, 4 runs (162 atoms): 717 to 1,024 s each on 16 vCPUs (Intel Xeon)."]}